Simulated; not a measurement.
{"formula": "Co(SO4)2", "space_group": "P1", "property": "relaxed structure and formation energy", "method": {"name": "r²SCAN+U (U = 2.3 eV on Co)", "program": "dft", "known_error": "On oxides and halides with a U in our tests, it missed measured formation enthalpies by 0.03 eV per atom and volumes by 1% on average. Its competing phases and elements may have used any of our builds. Put on one zero, their energies agreed within 0.13 meV per atom in nine of ten, but about one magnetic run in fifty ended in another state."}, "notes": ["DFT took every step of the relaxation. No distortion of lower symmetry was looked for, except any that an order of spins or orbitals brings, so the crystal may be unstable against one.", "The hull is built from a list of measured and predicted phases of these elements, in the same method. Most of those were relaxed by a learned potential and then loosely by DFT, which in a few left the potential's cell as it was.", "The energies of the metals with a U, and of O₂, F₂ and Cl₂, each have a shift that is fitted to measured formation enthalpies.", "A label such as Co1 counts that element's sites, in the structure's order.", "The formation energy is relative to Co's fitted energy, orthorhombic S₈ and O₂'s fitted energy.", "In our tests on oxides, the gap in r²SCAN with a U missed measured ones by 0.5 eV on average, and was about as often too wide as too narrow.", "r²SCAN+U can choose the wrong magnetic order, or give one to a crystal that really has none.", "With a U, an order of the d orbitals can distort a crystal far more than it really does."], "caution": "Some of these results are doubtful; see the notes after them.", "structure": {"cell": {"a": 7.982, "b": 8.011, "c": 8.853, "alpha": 116.29, "beta": 91.6, "gamma": 117.8}, "sites": [["Co", "1a", 0, 0, 0], ["Co", "1a", 0.2103, 0.3986, 0.5931], ["Co", "1a", 0.6797, 0.3714, 0.0879], ["S", "1a", 0.0875, 0.4833, 0.2812], ["S", "1a", 0.3049, 0.1728, 0.786], ["S", "1a", 0.3869, 0.1786, 0.2839], ["S", "1a", 0.5907, 0.9001, 0.7949], ["S", "1a", 0.7979, 0.8998, 0.2808], ["S", "1a", 0.8982, 0.4886, 0.7999], ["O", "1a", 0.0874, 0.5407, 0.7602], ["O", "1a", 0.1119, 0.3033, 0.1462], ["O", "1a", 0.1522, 0.5187, 0.4553], ["O", "1a", 0.1865, 0.0009, 0.1571], ["O", "1a", 0.1883, 0.0408, 0.8604], ["O", "1a", 0.1909, 0.673, 0.2664], ["O", "1a", 0.2118, 0.2799, 0.754], ["O", "1a", 0.3226, 0.034, 0.6194], ["O", "1a", 0.3555, 0.3042, 0.4566], ["O", "1a", 0.4707, 0.6747, 0.761], ["O", "1a", 0.4907, 0.3423, 0.229], ["O", "1a", 0.5011, 0.0954, 0.3124], ["O", "1a", 0.5063, 0.3521, 0.9174], ["O", "1a", 0.5437, 0.9168, 0.6413], ["O", "1a", 0.5532, 0.0444, 0.9465], ["O", "1a", 0.5945, 0.8061, 0.3009], ["O", "1a", 0.7273, 0.2895, 0.6457], ["O", "1a", 0.7961, 0.9316, 0.1301], ["O", "1a", 0.803, 0.9739, 0.8313], ["O", "1a", 0.8208, 0.7133, 0.2462], ["O", "1a", 0.8673, 0.3917, 0.2412], ["O", "1a", 0.8721, 0.6741, 0.8494], ["O", "1a", 0.8854, 0.4295, 0.9372], ["O", "1a", 0.9455, 0.0999, 0.4414]], "relaxed_in": "r²SCAN+U (U = 2.3 eV on Co)", "before_relaxation": {"source": "a calculated one from the Materials Project", "space_group": "R3", "cell": {"a": 8.377, "c": 22.434}, "sites": [["Co", "3a", 0, 0, 0], ["Co", "3a", 0, 0, 0.2065], ["Co", "3a", 0, 0, 0.5028], ["S", "9b", 0.0036, 0.7112, 0.6048], ["S", "9b", 0.045, 0.3751, 0.7727], ["O", "9b", 0.0082, 0.205, 0.0485], ["O", "9b", 0.0331, 0.8283, 0.9438], ["O", "9b", 0.0773, 0.8514, 0.2546], ["O", "9b", 0.0801, 0.8531, 0.5563], ["O", "9b", 0.1397, 0.6778, 0.3268], ["O", "9b", 0.1582, 0.4532, 0.4344], ["O", "9b", 0.187, 0.4439, 0.8208], ["O", "9b", 0.1894, 0.4383, 0.1205]]}}, "values": {"formation_energy_eV_per_atom": -1.198, "energy_above_hull_meV_per_atom": 141, "band_gap_eV": 0.31, "gap_is_direct": false, "least_direct_gap_eV": 0.34, "density_g_per_cm3": 2.92, "volume_Å3_per_atom": 12.99, "magnetic_order": "ferrimagnetic", "kind_of_order_is_decided_in_this_method": false, "net_moment_μB_per_formula_unit": 2.33, "dimensions_of_bonding": 3, "is_polar": true, "nearest_neighbours_Å": {"S–O": 1.42, "Co–O": 1.86}, "neighbours": {"Co1 and Co2": "6 O at 1.86 to 2.07 Å [CoO₆ octahedron, uneven bonds, angles 83 to 98°]", "Co3": "6 O at 1.89 to 2.16 Å [CoO₆ octahedron, uneven bonds, angles 86 to 94°]", "S1, S2, S3, S4, S5 and S6": "4 O at 1.42 to 1.52 Å", "O1, O2, O3, O4, O5, O7, O9, O10, O11, O13, O15, O18, O19, O21, O22 and O24": "1 S at 1.45 to 1.52 Å and 1 Co at 1.86 to 2.07 Å (S–O–Co 131 to 157°)", "O6, O8, O12, O14, O16 and O17": "1 S at 1.42 to 1.49 Å", "O20 and O23": "1 S at 1.48 to 1.49 Å and 1 Co at 2.09 to 2.16 Å (S–O–Co 134 to 142°)"}, "lowest_mixture_of_other_formulas": [{"formula": "CoS2O7", "space_group": "P-1", "share_of_atoms": 0.909, "formation_energy_eV_per_atom": -1.473, "structure_is_from": "our own calculations"}, {"formula": "O2", "share_of_atoms": 0.091}], "energy_above_that_mixture_meV_per_atom": 141}, "notes_on_the_results": {"notes": ["The crystal's relaxation began in space group R3 with 33 atoms in the primitive cell, and didn't keep that symmetry.", "Through its 6 O, each Co shares corners with 6 S. Through its 4 O, each S shares corners with 3 Co.", "Another structure of this formula, one from Alexandria in space group C2/m, lies 2 meV per atom above the crystal, which counts as a tie, and its volume is about 7% larger.", "The magnetic order is undecided, since the lowest states are too close to rank with confidence.", "Occupations of the d shells' natural orbitals, out of 1 for each spin, with U = 2.3 eV on Co: Co2, majority 1.00 × 3, 0.99 × 2 and minority 0.99, 0.38, 0.19, 0.15, 0.14; Co1, majority 1.00 × 3, 0.99, 0.98 and minority 1.00, 0.38, 0.19, 0.17, 0.12; Co3, majority 1.00 × 3, 0.99 × 2 and minority 0.99, 0.38, 0.20, 0.17, 0.14.", "The electrons with a U may settle in several states, and this is the lowest that a search found in this cell. The orbitals with a U have less symmetry than the starting structure, and the atoms were free to follow.", "The band gap is indirect, from the zone-boundary point k = (0.5, −0.5, 0.5) to a point near k = (−0.41, 0.06, 0.23). Both edges of the gap belong to the minority spin. The least direct gap within one spin lies at a point near k = (0.1, 0.38, −0.11). Here k is in the reciprocal axes of the conventional cell."]}, "run_times": {"relaxation_and_ground_state": ["The learned potential PET-OMat, first guess at the structure, which DFT may not use (33 atoms): 23 s on 4 vCPUs (AMD EPYC).", "r²SCAN+U single point, 45 runs (spin-polarised): from 87 s (33 atoms, 25 k-points) to 30 min (66 atoms, 18 k-points, light settings) on 16 vCPUs, summing to 4.4 h.", "r²SCAN+U single point, 4 runs (spin-polarised): from 13 min (33 atoms, 192 k-points) to 57 min (66 atoms, 54 k-points) on 32 vCPUs (Intel Xeon), summing to 1.8 h.", "r²SCAN+U search for the lowest filling of the orbitals, 5 runs (33 atoms, spin-polarised, light settings): from 1.7 min (8 k-points) to 26 min (9 k-points) on 4 vCPUs, summing to 77 min.", "r²SCAN+U search for the lowest filling of the orbitals (66 atoms, 4 k-points, spin-polarised, light settings): 92 s on 16 vCPUs (Intel Xeon).", "r²SCAN+U single point, 61 runs: from 19 s (33 atoms, 3×3×3 k-mesh, light settings) to 10 min (33 atoms, 192 k-points, spin-polarised) on 16 vCPUs, summing to 1.9 h.", "r²SCAN+U relaxation, 15 runs: from 63 s (33 atoms, 5×5×5 k-mesh, 6 steps) to 16 min (33 atoms, 98 k-points, spin-polarised, 24 steps) on 16 vCPUs, summing to 86 min.", "r²SCAN+U single point, with its SCF unconverged (33 atoms, 192 k-points, spin-polarised): 11 min on 16 vCPUs (AMD EPYC).", "r²SCAN+U relaxation (66 atoms, 24 k-points, spin-polarised, 13 steps): 74 min on 32 vCPUs (Intel Xeon).", "r²SCAN+U single point with band energies, 2 runs (33 atoms, 120 k-points, spin-polarised): 2.3 min (bands at 98 k-points) and 3.1 min (bands at 200 k-points) on 16 vCPUs (Intel Xeon).", "Together these used 228 vCPU-hours."]}}